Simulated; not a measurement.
{"formula": "VRu2Ir", "space_group": "Imm2", "property": "band gap", "method": {"name": "HSE06, without phonons or spin–orbit coupling", "program": "dft", "known_error": "In our tests HSE06 closed several narrow gaps, of up to 0.3 eV, and an optical one of 0.75 eV. A zero can also be false where the real crystal has a lower symmetry."}, "caution": "Some of these results are doubtful; see the notes after them.", "structure": {"cell": {"a": 2.709, "b": 8.542, "c": 4.684}, "sites": [["V", "2a", 0, 0, 0], ["Ru", "4d", 0, 0.2509, 0.3237], ["Ir", "2b", 0, 0.5, 0.9929]], "relaxed_in": "r²SCAN", "starting_structure": "a calculated one from the Alexandria database"}, "values": {"band_gap_eV": 0.0}, "ground_state": {"method": "r²SCAN", "program": "dft", "energy_above_hull_meV_per_atom": 36, "band_gap_eV": 0.0, "band_gap_with_spin_orbit_eV": 0.0, "magnetic_order": "ferromagnetic", "kind_of_order_is_decided_in_this_method": false}, "notes_on_the_results": {"notes": ["Neither spin has a gap at the Fermi level in HSE06.", "The moments change markedly in HSE06: one on V is 1.49 μB, against 0.28 μB in r²SCAN.", "In a metal a hybrid usually overstates the moments of d electrons, so the larger moment needn't be the right one.", "The remaining notes are on the crystal's structure and ground state.", "Another structure of this formula, one from OQMD in space group P1, lies 30 meV per atom below the crystal.", "The magnetic order is undecided, since the lowest states are too close to rank with confidence. DFT often gives a metal weak moments that the real one lacks, so this one's may not be real."]}, "run_times": {"this_property": ["HSE06 single point with band energies (4 atoms, 360 k-points, bands at 9 k-points, spin-polarised): 74 s on 16 vCPUs (Intel Xeon)."]}}